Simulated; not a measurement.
{"material": "amorphous SiO₂/largely crystalline HfO₂ with an oxide layer of 75% Ra and 25% Dy", "family": "dipole layers between amorphous silica and largely crystalline hafnia", "design": {"dopant": "Ra", "codopant": "Dy", "share": 25}, "added_cations_1e14_per_cm2": {"Dy": 1.81, "Ra": 5.44}, "method": "Learned potentials made this structure. NEP89 quenched the two films, and PET-MAD relaxed them, and then, with every mass set to 25 u, melted the middle of the stack at 5000 K, held it at 3200 K for 4.5 ps, cooled it to 1400 K in 9 ps and then to 100 K, and relaxed it. r²SCAN in our DFT code at 500 eV (PAW, Γ point, dipole correction) then relaxed it for up to 12 steps, towards 0.12 eV/Å. Atoms tagged 0 stayed where the potentials put them, and those tagged 2 moved as one body. The undoped stacks' and crystalline oxides' values were calculated beforehand in our DFT code, with the same PAW files. A threshold shift is the vacuum step of a blank, which is the same stack with a layer of HfO₂, less this stack's. The learned potential is poor for open 4f shells, so it melted Y in place of Dy, and only the DFT relaxation tells the two apart. There Dy is trivalent, with its 4f electrons held in the core, so their levels are left out of the gap.", "check_against_measurements": "This method missed its check: for six elements, differences between mean shifts were 0.32 V off, where 0.25 was allowed and predicting no change gives 0.44. That supports a large change's direction, and not its size. The other quantities are unchecked. Measured with Dy alone, in other stacks: about −0.25 V from a 1 nm cap, of which an unknown share reached the interface (Van Elshocht et al., Journal of Vacuum Science and Technology B 27, 209, 2009). No measured shift was compared for Ra.", "limits": "There is no silicon channel, gate metal or fixed charge, and the layer was put at the interface by hand. The potentials have no explicit long-range electrostatics. PET-MAD's energies favour large dipoles more than r²SCAN's do, so it probably exaggerates differences between layers. The slab's free faces can set its gap. The melt's height is fixed by an assumed volume for each oxide, which the added thickness mostly repeats.", "note": "This is one small glass. Its step scatters from glass to glass by 0.6 to 1.2 V, depending on the layer, so only the mean of many is a prediction. A state's shares are as our DFT code divides it among the atoms, and another division would give other shares.", "caution": "Some of these results are doubtful; see the notes after them.", "zero_of_the_shifts": "The blank only adds HfO₂ to HfO₂, which should shift nothing, yet its vacuum step lies 0.26 ± 0.05 V from that of the stack with no layer, for an unknown cause. So the zero of these shifts is unsure by about that much, and those from the blank were mostly more negative than the measured ones.", "threshold_shift_of_all_cells_V": {"mean": -1.025, "standard_error": 0.08, "cells": 124, "mean_from_the_stack_with_no_layer": -0.768}, "r2SCAN": {"vacuum_step_hafnia_less_silica_eV": 0.229, "slab_gap_eV": 3.352, "highest_filled_state_shares": {"O": 0.95, "Si": 0.0, "Hf": 0.04, "Ra": 0.0, "Dy": 0.0}, "lowest_empty_state_shares": {"O": 0.65, "Si": 0.17, "Hf": 0.04, "Ra": 0.1, "Dy": 0.04}, "threshold_shift_V": -1.113, "largest_force_left_eV_per_angstrom": 0.088, "dopants": {"Dy": {"effective_coordination_number": 5.15, "oxygen_bond_angstrom": 2.245, "share_of_its_oxygens_on_Si": 0.8, "share_of_its_oxygens_on_Hf": 0.3}, "Ra": {"effective_coordination_number": 5.6, "oxygen_bond_angstrom": 2.81, "share_of_its_oxygens_on_Si": 0.22, "share_of_its_oxygens_on_Hf": 0.88}}, "Si_O_Si_bridges": 43, "oxygens_on_one_Si": 10, "O_O_bonds": 0}, "structure_from_the_learned_potentials": {"cell_angstrom": [10.5, 10.5, 30.0], "elements": "O Si O O O O Si O O O Si O O Si O O Si Si Si O O Si O O O Si Si O Si O O O Si O O Si Si O O Si O Si O Si O O O O Si Si O O Si O O Si O O Si O O O O O O O Si O O O Si O O O Hf O O O O O Hf O O Hf O O Hf O O O Hf O O O Hf O O O Hf O Hf O O O O O O O O O O O Hf O O Hf Hf Hf O O Hf O O Hf Hf Hf Hf Hf Hf Hf O O O Hf Hf Hf O O O O O O Hf O O Ra O O O O Ra O Ra Ra Ra Dy O O O Dy Ra", "tags": "01001000101100110111010010110011010010011000100000010010000101110110111111221222111211221221211221211122211212222211212222212122211111112111121211111111111111111", "positions_angstrom": [[7.891, 5.193, 6.461], [9.414, 1.607, 10.386], [6.822, 0.282, 8.191], [1.609, 0.13, 8.142], [1.673, 1.789, 10.416], [0.536, 1.276, 6.02], [8.693, 3.921, 7.126], [8.406, 7.182, 8.163], [2.627, 6.944, 12.693], [0.491, 7.145, 8.055], [8.963, 4.597, 10.217], [7.83, 1.666, 10.035], [2.058, 3.404, 5.512], [9.74, 7.282, 9.101], [9.655, 6.086, 10.268], [6.709, 8.923, 10.357], [4.563, 2.6, 8.4], [9.293, 7.482, 16.36], [4.275, 4.18, 10.871], [7.43, 4.748, 10.626], [5.439, 8.671, 7.895], [0.274, 9.392, 11.25], [3.94, 5.146, 5.373], [1.858, 6.798, 5.782], [4.461, 5.416, 9.868], [4.308, 0.776, 6.071], [6.722, 5.328, 11.951], [8.214, 6.907, 15.222], [6.03, 9.64, 9.045], [7.02, 7.79, 5.988], [4.536, 9.062, 12.014], [1.965, 9.578, 11.062], [7.302, 1.797, 8.457], [10.057, 8.652, 9.959], [4.41, 7.724, 5.627], [0.564, 7.515, 6.459], [6.046, 8.351, 11.771], [9.622, 7.086, 5.831], [4.414, 2.258, 5.323], [2.009, 5.838, 11.778], [10.471, 8.525, 12.573], [1.221, 1.483, 8.944], [6.127, 2.892, 8.498], [3.434, 6.524, 6.109], [5.469, 4.196, 12.023], [3.928, 3.719, 7.446], [5.436, 10.142, 5.714], [4.317, 1.161, 7.663], [8.194, 6.815, 6.582], [3.628, 3.622, 5.857], [8.135, 2.38, 7.173], [2.912, 4.38, 11.759], [0.884, 2.815, 6.441], [3.536, 6.479, 7.719], [10.069, 1.377, 8.953], [1.424, 10.497, 6.52], [8.848, 4.271, 8.686], [2.868, 0.084, 5.783], [5.616, 8.594, 6.278], [9.672, 3.208, 10.946], [0.703, 9.109, 6.201], [9.072, 6.892, 17.844], [4.157, 2.816, 9.995], [4.626, 10.282, 9.836], [10.112, 3.799, 6.352], [1.986, 6.099, 10.138], [3.355, 6.478, 9.309], [1.507, 2.741, 7.957], [5.963, 6.745, 11.711], [6.922, 8.736, 13.062], [3.555, 9.304, 10.656], [3.675, 7.958, 9.812], [0.111, 3.383, 20.239], [8.42, 1.538, 19.275], [10.128, 0.685, 23.148], [8.381, 10.068, 22.861], [10.208, 6.094, 20.993], [6.629, 9.746, 24.673], [8.38, 7.345, 22.669], [8.376, 2.095, 22.662], [7.064, 8.67, 15.081], [3.159, 6.077, 21.047], [6.374, 0.647, 20.998], [4.878, 8.599, 24.25], [8.393, 4.753, 19.39], [9.124, 8.732, 19.979], [1.377, 8.601, 24.254], [1.377, 4.822, 22.864], [3.126, 0.8, 21.028], [4.878, 10.07, 22.858], [8.377, 3.346, 24.248], [6.342, 3.29, 20.368], [8.379, 4.82, 22.861], [6.631, 0.111, 15.12], [8.445, 6.784, 20.144], [3.129, 2.054, 24.617], [3.133, 7.305, 24.626], [5.003, 6.615, 18.573], [6.628, 5.934, 23.152], [10.248, 0.68, 21.094], [2.333, 2.114, 15.014], [2.881, 3.302, 20.304], [4.876, 4.821, 22.862], [6.625, 7.306, 24.621], [6.627, 2.054, 24.615], [4.01, 8.69, 19.743], [7.858, 5.42, 13.046], [4.874, 7.346, 22.666], [1.796, 0.441, 15.895], [4.876, 2.095, 22.661], [10.124, 2.053, 24.62], [1.377, 10.07, 22.861], [3.128, 0.685, 23.146], [1.375, 7.348, 22.671], [0.184, 7.05, 15.573], [8.355, 3.069, 20.497], [8.379, 8.598, 24.252], [5.901, 1.078, 16.73], [3.127, 9.747, 24.674], [1.374, 2.098, 22.664], [4.876, 3.346, 24.247], [10.13, 9.745, 24.677], [10.125, 7.303, 24.63], [1.308, 1.752, 20.567], [10.127, 5.936, 23.155], [1.541, 4.929, 20.453], [1.376, 3.348, 24.25], [6.63, 0.683, 23.146], [3.127, 5.936, 23.154], [7.679, 10.132, 19.862], [4.696, 1.812, 18.497], [2.262, 2.879, 16.933], [6.767, 10.144, 18.007], [5.264, 8.609, 18.12], [2.924, 1.102, 17.647], [4.898, 7.079, 20.542], [6.627, 4.494, 24.675], [6.684, 6.116, 21.03], [4.366, 1.809, 15.621], [1.472, 5.816, 18.797], [6.611, 8.324, 19.783], [10.127, 4.493, 24.677], [4.735, 2.103, 20.548], [3.126, 4.494, 24.677], [5.614, 7.988, 16.141], [2.623, 8.616, 14.653], [8.861, 9.065, 16.164], [10.0, 0.433, 11.396], [0.618, 5.217, 12.363], [2.937, 1.808, 13.138], [5.488, 1.492, 13.032], [7.276, 2.405, 16.637], [0.155, 4.598, 17.208], [1.317, 8.581, 20.206], [9.587, 0.951, 16.869], [1.217, 2.914, 12.213], [4.086, 10.002, 17.205], [1.384, 0.73, 18.793], [0.68, 2.933, 14.36], [9.688, 6.602, 13.408], [6.153, 4.474, 17.844]]}, "structure_after_r2SCAN": {"cell_angstrom": [10.5, 10.5, 30.0], "elements": "O Si O O O O Si O O O Si O O Si O O Si Si Si O O Si O O O Si Si O Si O O O Si O O Si Si O O Si O Si O Si O O O O Si Si O O Si O O Si O O Si O O O O O O O Si O O O Si O O O Hf O O O O O Hf O O Hf O O Hf O O O Hf O O O Hf O O O Hf O Hf O O O O O O O O O O O Hf O O Hf Hf Hf O O Hf O O Hf Hf Hf Hf Hf Hf Hf O O O Hf Hf Hf O O O O O O Hf O O Ra O O O O Ra O Ra Ra Ra Dy O O O Dy Ra", "tags": "01001000101100110111010010110011010010011000100000010010000101110110111111221222111211221221211221211122211212222211212222212122211111112111121211111111111111111", "positions_angstrom": [[7.891, 5.193, 6.461], [9.438, 1.629, 10.376], [6.822, 0.282, 8.191], [1.609, 0.13, 8.142], [1.698, 1.747, 10.399], [0.536, 1.276, 6.02], [8.693, 3.921, 7.126], [8.406, 7.182, 8.163], [2.589, 6.995, 12.749], [0.491, 7.145, 8.055], [8.992, 4.61, 10.217], [7.845, 1.678, 10.028], [2.058, 3.404, 5.512], [9.74, 7.282, 9.101], [9.706, 6.088, 10.247], [6.732, 8.884, 10.302], [4.563, 2.6, 8.4], [9.608, 7.543, 16.199], [4.367, 4.185, 10.89], [7.454, 4.812, 10.572], [5.439, 8.671, 7.895], [0.288, 9.398, 11.2], [3.94, 5.146, 5.373], [1.858, 6.798, 5.782], [4.531, 5.408, 9.848], [4.308, 0.776, 6.071], [6.805, 5.35, 11.95], [8.472, 6.993, 15.11], [6.03, 9.64, 9.045], [7.02, 7.79, 5.988], [4.59, 9.06, 12.004], [1.98, 9.562, 10.989], [7.302, 1.797, 8.457], [10.052, 8.679, 9.897], [4.41, 7.724, 5.627], [0.564, 7.515, 6.459], [6.096, 8.36, 11.747], [9.622, 7.086, 5.831], [4.414, 2.258, 5.323], [2.088, 5.86, 11.796], [10.431, 8.54, 12.494], [1.221, 1.483, 8.944], [6.127, 2.892, 8.498], [3.434, 6.524, 6.109], [5.579, 4.192, 12.013], [3.928, 3.719, 7.446], [5.436, 10.142, 5.714], [4.317, 1.161, 7.663], [8.194, 6.815, 6.582], [3.628, 3.622, 5.857], [8.135, 2.38, 7.173], [3.031, 4.456, 11.782], [0.884, 2.815, 6.441], [3.536, 6.479, 7.719], [10.072, 1.407, 8.93], [1.424, 10.497, 6.52], [8.848, 4.271, 8.686], [2.868, 0.084, 5.783], [5.616, 8.594, 6.278], [9.691, 3.221, 10.93], [0.703, 9.109, 6.201], [9.34, 6.984, 17.683], [4.177, 2.833, 9.992], [4.645, 10.282, 9.832], [10.112, 3.799, 6.352], [2.049, 6.118, 10.149], [3.414, 6.471, 9.321], [1.507, 2.741, 7.957], [5.999, 6.755, 11.762], [7.042, 8.864, 12.929], [3.581, 9.289, 10.67], [3.752, 7.95, 9.816], [0.781, 3.654, 19.962], [9.081, 1.746, 18.93], [10.765, 0.968, 22.923], [9.018, 10.352, 22.636], [10.858, 6.374, 20.762], [7.266, 10.03, 24.448], [9.016, 7.629, 22.444], [9.013, 2.379, 22.437], [7.467, 8.879, 14.904], [3.771, 6.361, 20.819], [7.089, 0.92, 20.766], [5.514, 8.883, 24.025], [9.076, 4.91, 19.244], [9.746, 8.942, 19.687], [2.014, 8.884, 24.029], [2.014, 5.106, 22.639], [3.767, 1.08, 20.816], [5.514, 10.353, 22.634], [9.014, 3.63, 24.023], [6.99, 3.499, 20.112], [9.015, 5.104, 22.637], [7.196, 0.334, 14.911], [9.08, 6.996, 19.911], [3.766, 2.337, 24.392], [3.769, 7.589, 24.401], [5.577, 6.886, 18.353], [7.265, 6.218, 22.928], [10.825, 1.024, 20.883], [2.744, 2.067, 14.808], [3.525, 3.573, 20.099], [5.512, 5.105, 22.638], [7.261, 7.59, 24.396], [7.264, 2.338, 24.391], [4.62, 8.956, 19.564], [8.011, 5.446, 12.967], [5.511, 7.63, 22.441], [2.348, 0.386, 15.705], [5.512, 2.379, 22.437], [10.761, 2.336, 24.396], [2.014, 10.354, 22.636], [3.764, 0.968, 22.922], [2.011, 7.632, 22.446], [0.463, 6.996, 15.444], [8.994, 3.183, 20.256], [9.016, 8.882, 24.027], [6.406, 1.346, 16.511], [3.763, 10.03, 24.449], [2.011, 2.381, 22.439], [5.513, 3.63, 24.023], [10.766, 10.029, 24.452], [10.762, 7.587, 24.405], [1.939, 2.034, 20.346], [10.764, 6.22, 22.931], [2.16, 5.235, 20.181], [2.013, 3.632, 24.025], [7.266, 0.967, 22.921], [3.763, 6.22, 22.93], [8.316, 10.367, 19.58], [5.229, 2.053, 18.242], [2.635, 2.96, 16.63], [7.323, 10.403, 17.745], [5.827, 8.88, 17.951], [3.46, 1.286, 17.442], [5.516, 7.334, 20.324], [7.264, 4.778, 24.45], [7.31, 6.377, 20.791], [4.801, 1.893, 15.355], [2.079, 6.019, 18.482], [7.203, 8.602, 19.569], [10.764, 4.777, 24.453], [5.337, 2.413, 20.297], [3.762, 4.778, 24.452], [5.982, 8.244, 15.903], [3.094, 8.347, 15.017], [9.311, 9.134, 15.961], [10.006, 0.434, 11.352], [0.715, 5.156, 12.326], [3.242, 1.975, 12.885], [5.784, 1.372, 12.809], [7.734, 2.691, 16.369], [0.536, 4.637, 17.134], [1.924, 8.922, 20.094], [10.014, 1.117, 16.365], [1.366, 2.919, 12.186], [4.61, 10.195, 17.027], [1.982, 0.93, 18.638], [0.896, 2.637, 14.265], [9.901, 6.618, 13.369], [6.933, 4.87, 17.608]]}, "notes_on_the_results": {"known_limit": "Where our DFT code holds a lanthanide's 4f shell in the core, it uses pslibrary's PAW files with an added f projector. That projector was set by agreement with VASP, so a repeat in VASP isn't wholly independent. "}, "run_times": ["melt and quench of 2 cells with the learned potential PET-MAD, 64 runs (161 atoms): 2,037 to 5,938 s each on 4 vCPUs (AMD EPYC, Intel Xeon).", "r²SCAN relaxation in our DFT code, 127 runs (161 atoms): 320 to 2,757 s each on 16 vCPUs (AMD EPYC, Intel Xeon).", "HSE06 single point in our DFT code, 4 runs (161 atoms): 553 to 1,303 s each on 16 vCPUs (AMD EPYC, Intel Xeon)."]}